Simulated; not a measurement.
{"formula": "LaRhIn", "space_group": "P-62m", "property": "surface energy and work function", "of": {"face": "(0 0 0 1)", "terminations": ["La3Rh, with Rh2In3 at 2.06 Å beneath it as cut", "Rh2In3, with La3Rh at 2.06 Å beneath it as cut"]}, "method": {"name": "r²SCAN on a slab", "program": "dft", "known_error": "In our r²SCAN tests, work functions were 0.2 eV too low on average and up to 0.7 (37 faces of 16 crystals), and five elements' mean surface energies within 21% of measurement; compounds' are untested."}, "notes": ["The surface stress is rough: in our test on one face of a metal, it went from 0.8 to 1.9 N/m with the mesh and the thickness.", "The cut breaks 17.7 La–In (3.33 to 3.45 Å), 11.8 La–Rh (3.09 Å) and 5.9 Rh–In (2.78 Å) bonds per nm², for the two new faces together.", "The slab's two sides differ, so its energy and stress are their means, and any pair of numbers is in the order of the terminations.", "The slab is bare and stoichiometric. A learned potential (PET-OMat) chose its cut and starting positions, from which r²SCAN relaxed it, with its middle held. A reconstruction may have been missed, and no other thickness was tried.", "The remaining notes are on the crystal's structure and ground state.", "A real form can lie above another if it is made at high pressure or temperature. DFT can also misrank two forms, as r²SCAN puts rutile above anatase, and hcp Co above bcc."], "caution": "The crystal's structure or ground state is in some doubt; see the notes after the results.", "values": {"mean_surface_energy_J_per_m2": 1.21, "work_function_eV": [2.78, 4.03], "mean_tensile_surface_stress_averaged_over_directions_N_per_m": 1.0, "outer_atoms_move_out_from_slab_middle_A": [{"La": -0.07, "Rh": -0.14}, {"Rh": -0.31, "In": 0.04}]}, "structure": {"cell": {"a": 7.655, "c": 4.123}, "sites": [["La", "3f", 0.4144, 0, 0], ["Rh", "1a", 0, 0, 0], ["Rh", "2d", "1/3", "2/3", 0.5], ["In", "3g", 0.7556, 0, 0.5]], "relaxed_in": "r²SCAN", "starting_structure": "a calculated one from the Materials Project", "slab": {"atoms": 27, "thickness_A": 12.4, "surface_cell": {"a": 7.66, "b": 7.66, "gamma": 120.0}}}, "ground_state": {"method": "r²SCAN", "program": "dft", "energy_above_hull_meV_per_atom": 14, "magnetic_order": "none"}, "notes_on_the_results": {"notes": ["The remaining notes are on the crystal's structure and ground state.", "The crystal lies 14 meV per atom above another structure of this formula, one built by analogy with a form of LuRhIn, in space group Pnma."]}, "run_times": {"this_property": ["The learned potential PET-OMat, first guess at the structure, which DFT may not use (9 atoms): 8 s on 4 vCPUs (Intel Xeon).", "The learned potential PET-OMat, screening and relaxations of candidate slabs, 3 runs (at most 112 atoms): from 23 s (1 face) to 5.2 min (10 faces) on 16 vCPUs (AMD EPYC), summing to 6.7 min.", "r²SCAN relaxation in a fixed cell, 4 runs (cell with vacuum): from 30 s (27 atoms, 25 k-points, 5 steps) to 10 min (72 atoms, 15 k-points, 6 steps) on 16 vCPUs (AMD EPYC), summing to 12 min.", "r²SCAN single point, 5 runs: from 32 s (18 atoms, 112 k-points, cell with vacuum) to 6.8 min (72 atoms, 28 k-points, cell with vacuum) on 16 vCPUs (AMD EPYC), summing to 12 min.", "r²SCAN single point, 3 runs (9 atoms): from 44 s (1,024 k-points) to 2.1 min (1,120 k-points) on 4 vCPUs (AMD EPYC), summing to 4.8 min.", "Together these used 8.5 vCPU-hours.", "These runs were for 4 cuts of its faces together."]}}